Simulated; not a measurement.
{"formula": "V", "space_group": "Im-3m", "property": "the elastic constants, and the bulk, shear and Young's moduli", "method": {"name": "small strains, starting from the crystal as relaxed in rVV10", "program": "VASP 6.6.1", "run_in": "rVV10", "as_run": ["VASP strained the relaxed crystal, in rVV10."], "in_general": "The cell is strained slightly along each independent direction, its atoms are relaxed, and the elastic constants are read from the stresses, in the ground state's own method and magnetic order. The moduli are Hill's means for a dense polycrystal at 0 K. They say how a perfect crystal gives at first, and nothing of when it yields or breaks. Our DFT code, VASP or ABINIT gives the forces and stresses, and our own scripts fit the constants to them. Outside our DFT code they also relax the atoms, and they correct VASP's stress for its cutoff."}, "notes": ["VASP strained the relaxed crystal, in rVV10."], "structure": {"cell": {"a": 3.008}, "sites": [["V", "2a", 0, 0, 0]], "relaxed_in": "rVV10", "starting_structure": "a measured one from the Crystallography Open Database"}, "values": {"bulk_modulus_in_GPa": 185, "shear_modulus_in_GPa": 39, "Young's_modulus_in_GPa": 108}, "notes_on_the_results": {"notes": ["Elastic constants in GPa (atoms relaxed under strains of about 2%): C₁₁ = 265, C₁₂ = 144, C₄₄ = 28.4.", "A polycrystal, by Hill's mean: bulk modulus 185 GPa, shear modulus 38.7 GPa, Young's modulus 108 GPa, Poisson's ratio 0.40."]}, "run_times": {"this_calculation": ["The learned potential PET-OMat, finite-difference Hessian to precondition DFT's relaxation, 2 runs (1 atom): 1 s each on 4 vCPUs (AMD EPYC).", "VASP, rVV10 relaxation in a fixed cell for the elastic constants, 2 runs (1 atom, 31×31×31 k-mesh, 1 step): 93 to 98 s each on 16 vCPUs (Intel Xeon).", "Together these used 51 vCPU-minutes."]}}